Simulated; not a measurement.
{"formula": "Na3AsSO3·7H2O", "space_group": "P2_1", "property": "elastic stiffness", "method": {"name": "r²SCAN, from the stresses under small strains with the atoms relaxed, at 0 K", "program": "dft", "known_error": "In our tests of r²SCAN on semiconductors and insulators without moments, the bulk modulus was typically 6% from the measured one (167 crystals), and the shear modulus 4%, mostly too high (57)."}, "notes": ["The remaining notes are on the crystal's structure and ground state.", "The gap in r²SCAN is typically 20 to 30% too narrow, by our tests."], "caution": "Some of these results are doubtful; see the notes after them.", "structure": {"cell": {"a": 6.643, "b": 12.646, "c": 6.913, "beta": 91.45}, "sites": [["Na", "2a", 0.2321, 0, 0.2083], ["Na", "2a", 0.2119, 0.9032, 0.6644], ["Na", "2a", 0.2155, 0.2621, 0.3341], ["H", "2a", 0.0008, 0.3095, 0.6838], ["H", "2a", 0.1216, 0.4144, 0.6528], ["H", "2a", 0.1858, 0.6874, 0.5986], ["H", "2a", 0.1747, 0.1177, 0.6173], ["H", "2a", 0.1909, 0.7022, 0.8253], ["H", "2a", 0.1949, 0.1744, 0.9519], ["H", "2a", 0.3463, 0.5438, 0.5939], ["H", "2a", 0.3164, 0.5141, 0.8168], ["H", "2a", 0.3651, 0.8163, 0.0051], ["H", "2a", 0.4041, 0.098, 0.5693], ["H", "2a", 0.4356, 0.7569, 0.4443], ["H", "2a", 0.4263, 0.1676, 0.0139], ["H", "2a", 0.5365, 0.8688, 0.4019], ["H", "2a", 0.4784, 0.4046, 0.0465], ["As", "2a", 0.1986, 0.6209, 0.2028], ["O", "2a", -0.0071, 0.3807, 0.6227], ["O", "2a", 0.0221, 0.1848, 0.7595], ["O", "2a", 0.1149, 0.7207, 0.7049], ["O", "2a", 0.2655, 0.0802, 0.5275], ["O", "2a", 0.2884, 0.1637, 0.0633], ["O", "2a", 0.3265, 0.6855, 0.0299], ["O", "2a", 0.3382, 0.6307, 0.4131], ["O", "2a", 0.3787, 0.8922, -0.0275], ["O", "2a", 0.3704, 0.4894, 0.6954], ["O", "2a", 0.4928, 0.8215, 0.5038], ["S", "2a", 0.1437, 0.4616, 0.11]], "relaxed_in": "r²SCAN", "starting_structure": "a calculated one from the Materials Project"}, "values": {"bulk_modulus_GPa": null, "shear_modulus_GPa": null, "young_modulus_GPa": null, "poisson_ratio": null, "elastically_stable": null, "elastic_constants_GPa": null, "density_g_per_cm3": 2.0}, "ground_state": {"method": "r²SCAN", "program": "dft", "energy_above_hull_meV_per_atom": 0, "magnetic_order": "none"}, "notes_on_the_results": {"notes": ["A strain of about 1% moves atoms by up to 0.46 Å, too far for the stresses to be taken as linear in it, so there are no reliable elastic constants. The crystal is very soft along that motion, or unstable. Atoms of the site H8, counting that element's sites in the structure's order, move furthest, one of them roughly along [1−10], under the strain ε₂ = −1%, ε₄ = +1.5% (x along a and y in the plane of a and b).", "A linear fit to the stresses all the same gives, in GPa, C₁₁ = 58.9, C₁₂ = 17.6, C₁₃ = 23.9, C₂₂ = 22.1, C₂₃ = 15.0, C₃₃ = 56.7, C₄₄ = 0.2, C₅₅ = 11.2, C₆₆ = 11.1, C₁₅ = −3.0, C₂₅ = −3.5, C₃₅ = 0.7, C₄₆ = 1.3 (atoms relaxed under strains of about 1%, x along a and y in the plane of a and b). Hill's mean of those gives a bulk modulus of 24.0 GPa and a shear modulus of 5.0 GPa. These numbers may be far off, and don't count as results."]}, "run_times": {"this_property": ["r²SCAN relaxation in a fixed cell for the elastic constants, 8 runs (58 atoms, 36 k-points): from 34 s to 92 s (both of those: 6 steps) on 16 vCPUs, summing to 7.0 min."]}}